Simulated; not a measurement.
{"formula": "CeAl2Ge2", "space_group": "P-3m1", "property": "Bader charges", "method": {"name": "r²SCAN, with Bader's analysis of the density", "program": "our DFT code", "known_error": "In our tests on over 100 crystals, our DFT code's and VASP's mean charges of an element differed by 0.01 e in the median, and by about 0.3 e at most, in perchlorates, where our DFT code's match a calculation with all the electrons."}, "notes": ["A Bader charge is not an oxidation state: in a salt it's usually smaller, and in an alloy it also counts how the atoms share the space.", "Our own script averages the atoms' charges, and gives any maximum of the density on a bond between two like atoms of a non-metal or metalloid to those atoms.", "Electrons between the atoms, as in an electride, count as an atom's unless the density has a maximum there.", "The remaining notes are on the crystal's structure and ground state.", "r²SCAN leaves the 4f electron of trivalent Ce at the Fermi level, which can make an insulator a metal. A partly filled 4f shell has several states in r²SCAN, and a calculation can end in one that is up to 0.1 eV per atom above the lowest.", "r²SCAN can give a metal moments that are too large, or that the real one lacks, and can choose the wrong order."], "caution": "The crystal's structure or ground state is in some doubt; see the notes after the results.", "values": {"mean_charges_e": {"Ce": 1.43, "Al": 1.67, "Ge": -2.38}, "mean_basin_volumes_Å3": {"Ce": 22.6, "Al": 9.8, "Ge": 34.0}}, "structure": {"cell": {"a": 4.268, "c": 6.977}, "sites": [["Ce", "1a", 0, 0, 0], ["Al", "2d", "1/3", "2/3", 0.3632], ["Ge", "2d", "1/3", "2/3", 0.7312]], "relaxed_in": "r²SCAN", "starting_structure": "a calculated one from the Materials Project"}, "ground_state": {"method": "r²SCAN", "program": "our DFT code", "energy_above_hull_meV_per_atom": 0, "magnetic_order": "antiferromagnetic", "kind_of_order_is_decided_in_this_method": false}, "notes_on_the_results": {"notes": ["The remaining notes are on the crystal's structure and ground state.", "The magnetic order is undecided, since the states that were compared may fill their orbitals differently.", "In its magnetic order, a distortion strains the crystal by up to 0.4%, which is averaged out in the structure that is given."]}, "run_times": {"this_property": ["Our DFT code, r²SCAN single point with Bader charges (10 atoms, 400 k-points, spin-polarised): 2.8 min on 16 vCPUs (AMD EPYC)."]}}